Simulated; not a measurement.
{"formula": "RbSb2", "space_group": "C2/m", "property": "effective masses", "method": {"name": "r²SCAN+rVV10 without spin–orbit coupling or phonons, as the bare bands' conductivity masses, averaged over each edge's carriers at 300 K", "program": "The DFT code and BoltzTraP2 26.3.1", "known_error": "In our tests against HSE06 with spin–orbit coupling, r²SCAN's mean masses were 8% off for the electrons of 12 semiconductors and 13% off for the holes of nine, which were mostly too light."}, "notes": ["A carrier's mass is the harmonic mean over directions.", "The distance to the next band is the least at one k-point, among the states within 0.1 eV of the edge.", "Spin–orbit coupling on its heavy atoms can change the masses markedly.", "Coordinates of k are in the reciprocal axes of the conventional cell.", "The remaining notes are on the crystal's structure and ground state.", "Without spin–orbit coupling, a narrow gap in r²SCAN+rVV10 of a compound of Sb, Te, Hg or Tl can be too wide as well as too narrow."], "structure": {"cell": {"a": 13.911, "b": 4.166, "c": 8.592, "beta": 105.25}, "sites": [["Rb", "4i", 0.1637, 0, 0.1993], ["Sb", "4i", 0.0968, 0, 0.6093], ["Sb", "4i", 0.4331, 0, 0.1847]], "relaxed_in": "r²SCAN+rVV10", "starting_structure": "a calculated one from the Materials Project"}, "values": {"electron_mass_mₑ": 0.39, "electron_masses_by_direction_mₑ": {"along b": 0.21, "normal to the ab plane": 0.49, "along a": 0.99}, "electron_density_of_states_mass_mₑ": 0.59, "effective_density_of_conduction_states_at_300_K_per_cm3": 1.1e+19, "conduction_bottom_at": "zone-boundary point k = (0, 0, 0.5)", "distance_to_the_next_conduction_band_eV": 0.57, "hole_mass_mₑ": 0.67, "hole_masses_by_direction_mₑ": {"at 7° from the normal to the ab plane": 0.4, "at 7° from a": 0.83, "along b": 1.4}, "hole_density_of_states_mass_mₑ": 0.79, "effective_density_of_valence_states_at_300_K_per_cm3": 1.8e+19, "valence_top_at": "zone-boundary point k = (1, 0, 0)", "distance_to_the_next_valence_band_eV": 0.99}, "ground_state": {"method": "r²SCAN+rVV10", "program": "dft", "energy_above_hull_meV_per_atom": 0, "magnetic_order": "none"}, "run_times": {"this_property": ["r²SCAN+rVV10 single point with band energies, 5 runs (6 atoms, 120 k-points): from 7 s (bands at 69 k-points) to 21 s (bands at 292 k-points) on 16 vCPUs, summing to 57 s.", "BoltzTraP2, band interpolation and Boltzmann transport (6 atoms, 3 bands, 577 irreducible k-points): 5 s on 4 vCPUs (Intel Xeon).", "Together these used 16 vCPU-minutes."]}}